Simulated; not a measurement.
{"formula": "LiTiCl4", "space_group": "P2/m", "property": "one free layer's structure and bands, and the energy to peel it off the crystal", "method": {"name": "r²SCAN+U+rVV10 (U = 1.4 eV on Ti), with HSE06 for the gap that is marked so", "program": "dft", "known_error": "Layers with moments or a Hubbard U are all but untested against measurement, and in our tests of r²SCAN+rVV10 on others its exfoliation energies lay within the wide scatter of measurements for three crystals and 35% under the one measurement for a fourth, the gaps of 11 monolayers were on average a fifth narrower than tunnelling spectra give on a substrate (which itself narrows them), and the ionisation energies of three dichalcogenides were within 0.15 eV of the usual values on a substrate, so that with the narrow gaps their affinities came out 0.4 to 0.6 eV too large, while wide-gap BN's ionisation energy was 1.5 eV too small. Those tests were all without HSE06."}, "notes": ["The gap is called direct or indirect in the zone of the layer's magnetic cell.", "The layer's gap and levels depend on the Hubbard U, and on the program: in our tests on three such layers, two programs' gaps differed by 0.03 to 0.5 eV.", "The layer's values leave out spin–orbit coupling.", "The free layer keeps the order of spins that it has within the crystal, and no other was tried.", "The shortest contact between the crystal's layers is Cl–Cl.", "The layer was relaxed with about 14 Å of vacuum between its images, keeping its symmetry, and wasn't tested for distortions or unstable vibrations. Its cell is converged to about 0.3% by its stress, with any steps made between relaxations in fixed cells.", "The space group and the ground state are the bulk crystal's, as are the sizes of the errors in the later notes, though their warnings about the method hold for the layer too.", "The remaining notes are on the crystal's structure and ground state.", "In our tests on five chlorides and bromides, the gap in r²SCAN with a U was up to 1.5 eV too narrow.", "r²SCAN+U+rVV10 can choose the wrong magnetic order, or give one to a crystal that really has none.", "A U can give moments to a compound with one d electron that really has none, as it does the metal SrVO₃, and VO₂, whose ions really pair."], "caution": "Some of these results are doubtful; see the notes after them.", "values": {"exfoliation_energy_meV_per_Å2": 11.9, "exfoliation_energy_meV_per_atom": 44, "layer_band_gap_eV": 2.01, "layer_gap_is_direct": true, "layer_valence_top_at": "S", "layer_conduction_bottom_at": "S", "layer_band_gap_hse06_eV": 2.97, "layer_ionisation_energy_eV": 6.82, "layer_electron_affinity_eV": 4.81, "layer_magnetic_order": "antiferromagnetic", "layer_thickness_between_outermost_nuclei_Å": 2.81, "layer_strain_when_freed_percent": {"least": -0.1, "greatest": 0.4}, "layer_spacing_in_the_crystal_Å": 5.79, "shortest_contact_between_layers_Å": 3.6}, "structure": {"free_layer": {"layer_group_in_its_standard_setting": "p2/m11", "cell": {"a": 6.209, "b": 7.206, "gamma": 90.0}, "columns": ["element", "x", "y", "height_Å", "moment_within_its_sphere_μB"], "atoms": [["Li", 0.5, 0.25, 0.0, 0.0], ["Li", 0.5, 0.75, 0.0, 0.0], ["Ti", 0.0, 0.0, 0.0, 0.81], ["Ti", 0.0, 0.5, 0.0, -0.81], ["Cl", 0.1583, 0.25, -1.403, 0.0], ["Cl", 0.1583, 0.75, -1.403, 0.0], ["Cl", 0.6855, 0.0, -1.329, -0.02], ["Cl", 0.6855, 0.5, -1.329, 0.02], ["Cl", 0.3146, 0.0, 1.329, -0.02], ["Cl", 0.3146, 0.5, 1.329, 0.02], ["Cl", 0.8417, 0.25, 1.403, 0.0], ["Cl", 0.8417, 0.75, 1.403, 0.0]], "relaxed_in": "r²SCAN+U+rVV10 (U = 1.4 eV on Ti)"}, "bulk_crystal": {"cell": {"a": 6.187, "b": 3.607, "c": 5.79, "beta": 90.07}, "sites": [["Li", "1a", 0, 0, 0], ["Ti", "1e", 0.5, 0.5, 0], ["Cl", "2m", 0.3403, 0, 0.2402], ["Cl", "2n", 0.1846, 0.5, 0.7686]], "relaxed_in": "r²SCAN+U+rVV10 (U = 1.4 eV on Ti)", "starting_structure": "a calculated one from the Alexandria database"}}, "ground_state": {"method": "r²SCAN+U+rVV10", "program": "dft", "energy_above_hull_meV_per_atom": 0, "magnetic_order": "antiferromagnetic"}, "notes_on_the_results": {"notes": ["Where the edges lie is less sure than the gap, since other valleys may come close.", "In HSE06, by the DFT code, at the same positions and without spin–orbit coupling, the layer's gap is 2.97 eV. The crystal's gap in HSE06 is 2.94 eV.", "The cell given is the layer's magnetic one, with 2 times the area of its chemical cell.", "Its electrons with a Hubbard U keep the orbitals that they fill in the crystal."]}, "run_times": {"this_property": ["r²SCAN+U+rVV10 single point, 7 runs (12 atoms, 80 k-points, spin-polarised): 11 to 17 s each on 16 vCPUs (Intel Xeon), summing to 90 s.", "r²SCAN+U+rVV10 single point, 2 runs (12 atoms, 16 k-points, spin-polarised, cell with vacuum): 58 to 94 s each on 4 vCPUs (Intel Xeon).", "r²SCAN+U+rVV10 relaxation in a fixed cell, 4 runs (12 atoms, 16 k-points, spin-polarised, cell with vacuum, 4 steps): 23 to 53 s each on 16 vCPUs (Intel Xeon), summing to 2.2 min.", "r²SCAN+U+rVV10 single point with band energies, 2 runs (12 atoms, 16 k-points, spin-polarised, cell with vacuum): 70 s (bands at 29 k-points) and 1.7 min (bands at 56 k-points) on 16 vCPUs (Intel Xeon).", "HSE06 single point with band energies (12 atoms, 12 k-points, bands at 2 k-points, spin-polarised, cell with vacuum): 30 s on 32 vCPUs (Intel Xeon).", "HSE06 single point with band energies (12 atoms, 36 k-points, bands at 2 k-points, spin-polarised): 58 s on 16 vCPUs (Intel Xeon).", "Together these used 2.4 vCPU-hours."]}}